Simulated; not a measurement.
{"formula": "Y2Pd3AgGa4", "space_group": "P-4m2", "property": "electric field gradients and quadrupole couplings", "method": {"name": "r²SCAN", "program": "our DFT code", "known_error": "In our tests on 74 crystals, 83 quadrupole couplings of various elements lay typically 10% from the measured ones, and within 25% four times in five, though small ones can be far off."}, "notes": ["The gradients are for atoms at rest. Vzz is the tensor's principal value of largest size. A coupling is the size of eQVzz/h, for the isotope's tabulated quadrupole moment Q (Stone, IAEA, INDC(NDS)-0833, 2021). A site's number counts its element's sites in the structure's order."], "caution": "Some of these results are doubtful; see the notes after them.", "structure": {"cell": {"a": 4.164, "c": 10.75}, "sites": [["Y", "2g", 0, 0.5, 0.2617], ["Pd", "1a", 0, 0, 0], ["Pd", "2g", 0, 0.5, 0.6343], ["Ag", "1b", 0.5, 0.5, 0], ["Ga", "1c", 0.5, 0.5, 0.5], ["Ga", "1d", 0, 0, 0.5], ["Ga", "2g", 0, 0.5, 0.8611]], "relaxed_in": "r²SCAN", "starting_structure": "a calculated one from the Alexandria database"}, "values": {"sites": {"Y": {"Vzz_1e21_V_per_m2": 4.64, "asymmetry": 0.04}, "Pd1": {"Vzz_1e21_V_per_m2": -1.25, "asymmetry": 0.0, "isotope": "105Pd", "quadrupole_coupling_size_MHz": 20.0, "highest_NQR_line_MHz": 6.0}, "Pd2": {"Vzz_1e21_V_per_m2": null}, "Ag": {"Vzz_1e21_V_per_m2": 1.31, "asymmetry": 0.0}, "Ga1": {"Vzz_1e21_V_per_m2": -3.54, "asymmetry": 0.0, "Vzz_axis": "along c", "isotope": "69Ga", "quadrupole_coupling_size_MHz": 14.6, "highest_NQR_line_MHz": 7.32}, "Ga2": {"Vzz_1e21_V_per_m2": -3.74, "asymmetry": 0.0, "Vzz_axis": "along c", "isotope": "69Ga", "quadrupole_coupling_size_MHz": 15.5, "highest_NQR_line_MHz": 7.73}, "Ga3": {"Vzz_1e21_V_per_m2": -3.37, "asymmetry": 0.73, "Vzz_axis": "along c (towards a neighbouring Pd)", "isotope": "69Ga", "quadrupole_coupling_size_MHz": 13.9, "highest_NQR_line_MHz": 7.56}}}, "ground_state": {"method": "r²SCAN", "program": "our DFT code", "energy_above_hull_meV_per_atom": 50, "magnetic_order": "none"}, "notes_on_the_results": {"notes": ["In 10²¹ V/m², Vzz comes out as −0.35 (asymmetry 0.63) at Pd2. That isn't given as a value, since it changes much with the k-points.", "By Löwdin's projections, Ga1's p orbital along the axis of Vzz holds 0.88 electrons, and the two across it 0.73 each on average; Ga2's p orbital along the axis of Vzz holds 0.89 electrons, and the two across it 0.73 each on average; Ga3's p orbital along the axis of Vzz holds 0.84 electrons, and the two across it 0.84 each on average. These counts move charge from anions to cations, so they compare only between sites with like neighbours, and to about 0.03 electron. In our tests an imbalance of under 0.2 electron followed the gradient poorly.", "The gradient at Pd1 is what is left of large parts that cancel. In our repeats of gradients over 0.3 × 10²¹ V/m² that passed our other checks, our DFT code's and VASP's sizes differed by over a quarter at 3 of 36 sites of Pd and 12 of 55 of Pt.", "At Y, Pd1 and Ag, a coarser mesh of k-points may change the gradient by up to a quarter, or by 0.04 × 10²¹ V/m² where it is small."]}, "run_times": {"this_property": ["Our DFT code, r²SCAN single point with electric field gradients (10 atoms, 2,250 k-points): 31 s on 16 vCPUs (AMD EPYC).", "Our DFT code, r²SCAN single point with electric field gradients (10 atoms, 968 k-points): 56 s on 4 vCPUs (AMD EPYC).", "Our DFT code, r²SCAN single point (10 atoms, 486 k-points): 51 s on 4 vCPUs (AMD EPYC).", "Together these used 15 vCPU-minutes."]}}